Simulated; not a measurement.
{"material": "amorphous Ge₄₆Si₁₇Se₃₇", "nominal_atomic_percent": {"Ge": 46.0, "Se": 37.0, "Si": 17.0}, "how_its_cells_were_made": "A learned potential (a NEP) cooled 6 melts of about 100 atoms (starting temperature 1200 K) at 0.7 K/ps, under 0.3 GPa, and another, PET-MAD, annealed them. VASP, in r²SCAN+rVV10 without spin, then relaxed each glass's atoms and volume at 0 K. The melts were cooled under a load, which was chosen to bring six trial glasses near their measured densities. So fast a quench leaves more disorder than a real glass has, and the composition may really crystallise or unmix.", "cells": 6, "density": {"method": "The volume that VASP's r²SCAN+rVV10 gave after the learned potential's quench.", "known_error": "It was about 4% under the measured density in 32 chalcogenide glasses and films.", "g_per_cm3": 4.42}, "thermal_conductivity": {"method": "Calculated by the harmonic theory of Allen and Feldman, in r²SCAN+rVV10 without spin, by our plane-wave PAW DFT code. That relaxed each cell's atoms again at its volume, to 0.003 eV/Å, and found its force constants by perturbation theory, at 300 eV and Γ. They were interpolated to 4×4×4 wavevectors, with the long-ranged forces of the Born charges. Those forces are left out in cells 1, 2, 3 and 6, where the filled and empty levels at that k-point, which may be a defect's, lie within 0.5 eV, and the levels there are smeared by 0.05 eV. A mode's diffusivity sums its couplings to the others by the heat flux, and we gave that sum's delta function a Gaussian's standard deviation of 0.51 to 0.54 meV, which is four spacings of the lower half of the modes. The modes have Bose–Einstein statistics, and the structure is frozen at every temperature. Anharmonicity, the long free paths of sound waves, any electrons' heat and a film's interfaces are left out.", "known_error": "It usually reads low, and it failed its check on changes. For about 35 chalcogenide glasses and films at room temperature, it gave a median of about 0.75 of the measured value, and 0.6 to 1.15 for eight in ten. Most bulk selenides read about 0.7, as did Ge₂Sb₂Te₅, the best-measured film, while one laboratory's films and two Te-rich glasses mostly read high. It followed the changes among bulk Ge–Ga–Se glasses, but among like tellurides it did worse than assuming none. Other temperatures are unchecked, and many such glasses soften or crystallise below 600 K.", "numerical_tests": "In tests on about ten chalcogenide cells, another k-point moved the value at 300 K by up to 4%, and the recommended 500 eV by about 1% at most. Leaving out the Born charges' forces lowered it by 2 to 6%. VASP's force constants, with our own sum, gave 7% more in one cell. Twice the atoms moved GeSe₂'s by −1 ± 3%.", "at_300_k_w_per_m_k": 0.233, "its_standard_error_over_the_cells": 0.002, "by_cell_at_300_k_w_per_m_k": {"1": 0.227, "2": 0.234, "3": 0.238, "4": 0.236, "5": 0.226, "6": 0.234}, "thermal_diffusivity_at_300_k_mm2_per_s": 0.155, "by_temperature_w_per_m_k": {"100 K": 0.199, "150 K": 0.218, "200 K": 0.226, "250 K": 0.23, "300 K": 0.233, "400 K": 0.235, "500 K": 0.236, "600 K": 0.237}}, "minimum_thermal_conductivity": {"method": "Cahill and Pohl's formula, for comparison, with the speeds of sound from Voigt's averages of VASP's r²SCAN+rVV10 elastic constants. For those a learned potential proposed how the ions follow a strain.", "known_error": "It reads high. For about 35 chalcogenides, the value at 300 K was a median 1.3 times the measured one, and 1.1 to 2.1 for eight in ten. Such cells' Young's moduli average about 14% under the measured ones, so the speeds are probably a little low.", "longitudinal_and_transverse_speeds_km_per_s": [3.54, 2.04], "at_300_k_w_per_m_k": 0.47, "at_high_temperature_w_per_m_k": 0.49}, "thermodynamics": {"method": "Our harmonic sums over the same r²SCAN+rVV10 modes of our DFT code, at constant volume.", "known_error": "They weren't checked against measurements. They leave out anharmonicity, expansion, the glass transition and the configurational entropy.", "heat_capacity_j_per_g_k": {"100 K": 0.224, "150 K": 0.28, "200 K": 0.311, "250 K": 0.329, "300 K": 0.34, "400 K": 0.352, "500 K": 0.358, "600 K": 0.362}, "vibrational_entropy_at_300_k_j_per_k_and_mole_of_atoms": 34.9, "zero_point_energy_mev_per_atom": 34.2}, "vibrations": {"method": "Our sums over the same harmonic r²SCAN+rVV10 modes and Allen–Feldman diffusivities of our DFT code, with the cells pooled. A participation ratio is 1 where all atoms share a mode's energy equally.", "known_error": "They weren't checked against measurements. In four cells of various glasses, VASP's wavenumbers agreed within about 5 cm⁻¹ (root mean square). So small a cell describes the lowest band poorly, and overstates a localised mode's participation ratio.", "columns": ["per cent of the modes", "their mean diffusivity in mm²/s", "per cent of the conductivity at 300 K", "their mean participation ratio at Γ", "per cent of the infrared intensity at Γ, by the Born charges of cells 4 and 5"], "by_wavenumber_per_cm": {"0 to 50": [7.7, 0.467, 25.1, 0.32, 1.5], "50 to 100": [24.3, 0.25, 42.4, 0.44, 6.7], "100 to 150": [16.1, 0.15, 16.5, 0.42, 9.1], "150 to 200": [11.1, 0.115, 8.5, 0.3, 11.2], "200 to 250": [14.2, 0.056, 5.1, 0.23, 14.3], "250 to 300": [10.8, 0.027, 1.8, 0.14, 11.2], "300 to 350": [2.5, 0.005, 0.1, 0.04, 5.8], "350 to 400": [5.9, 0.011, 0.4, 0.04, 19.0], "400 to 450": [5.3, 0.009, 0.2, 0.04, 15.1], "450 to 500": [1.9, 0.001, 0.0, 0.03, 5.7], "500 to 550": [0.1, 0.0, 0.0, 0.03, 0.5]}}, "run_times": ["r²SCAN+rVV10 relaxation, perturbation theory and Allen–Feldman sums in our DFT code, 4 runs (100 atoms): 633 to 761 s each on 16 vCPUs (AMD EPYC).", "r²SCAN+rVV10 relaxation, perturbation theory with a field and Allen–Feldman sums in our DFT code, 2 runs (100 atoms): 825 to 863 s each on 16 vCPUs (AMD EPYC)."]}